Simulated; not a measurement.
{"formula": "Hf2ZrNiIr2Al3", "space_group": "Amm2", "property": "relaxed structure and formation energy", "method": {"name": "r²SCAN", "program": "dft", "known_error": "On alloys and other crystals with few anions or none in our tests, it missed measured formation enthalpies by 0.05 eV per atom and volumes by 1.5% on average. Its competing phases and elements may have used any of our builds. Put on one zero, their energies agreed within 0.13 meV per atom in nine of ten, but about one magnetic run in fifty ended in another state."}, "notes": ["A learned potential took the relaxation's first steps, and DFT finished it. No distortion of lower symmetry was looked for, except any that an order of spins or orbitals brings, so the crystal may be unstable against one.", "The values with spin–orbit coupling rest on a further run, with no atom moved. All the others leave it out.", "The hull is built from a list of measured and predicted phases of these elements, in the same method. Most of those were relaxed by a learned potential and then loosely by DFT, which in a few left the potential's cell as it was.", "In our tests the cohesive energies of 22 transition metals missed by 0.4 eV per atom on average, and a compound carries its elements' errors in proportion.", "The states at the Fermi level are averaged over about 0.1 eV.", "A label such as Al1 counts that element's sites, in the structure's order.", "The formation energy is relative to hcp Hf, ω-Zr (lower in r²SCAN than its usual form), ferromagnetic fcc Ni, fcc Ir and fcc Al.", "Our list of phases has no other structure of this formula, so none was compared."], "values": {"formation_energy_eV_per_atom": -0.904, "energy_above_hull_meV_per_atom": 9, "cohesive_energy_eV_per_atom": 6.25, "band_gap_eV": 0.0, "states_at_fermi_level_per_eV_per_atom": 0.42, "unenhanced_sommerfeld_coefficient_mJ_per_K2_per_mol_of_atoms": 0.99, "density_g_per_cm3": 10.81, "volume_Å3_per_atom": 16.6, "magnetic_order": "none", "formation_energy_with_spin_orbit_eV_per_atom": -0.907, "band_gap_with_spin_orbit_eV": 0.0, "states_at_fermi_level_with_spin_orbit_per_eV_per_atom": 0.43, "dimensions_of_bonding": 3, "is_polar": true, "nearest_neighbours_Å": {"Ni–Al": 2.44, "Ir–Al": 2.71, "Hf–Ir": 2.75, "Zr–Ir": 2.77}, "neighbours": {"Hf": "4 Ir at 2.75 Å, 1 Ni at 2.85 Å, 6 Al (4 at 3.02 and 2 at 3.03 Å) and 2 Hf at 3.43 Å", "Zr": "4 Ir at 2.77 Å, 1 Ni at 2.87 Å, 6 Al (2 at 3.01 and 4 at 3.04 Å) and 2 Zr at 3.43 Å", "Ni": "6 Al (2 at 2.44 and 4 at 2.46 Å), 2 Hf at 2.85 Å and 1 Zr at 2.87 Å", "Ir": "3 Al (1 at 2.71 and 2 at 2.73 Å), 4 Hf at 2.75 Å and 2 Zr at 2.77 Å", "Al1": "2 Ni at 2.44 Å (89° apart), 2 Ir at 2.73 Å, 2 Zr at 3.01 Å, 2 Al at 3.03 Å and 4 Hf at 3.03 Å", "Al2": "2 Ni at 2.46 Å (89° apart), 2 Ir at 2.71 and 2.73 Å, 4 Hf at 3.02 Å, 2 Al at 3.03 and 3.05 Å and 2 Zr at 3.04 Å"}, "shortest_distances_of_other_pairs_Å": {"Ni–Ni": 3.43, "Ir–Ir": 3.43, "Hf–Zr": 3.74}, "lowest_mixture_of_other_formulas": [{"formula": "Hf3NiIr2Al3", "space_group": "P-62m", "share_of_atoms": 0.5, "formation_energy_eV_per_atom": -0.905, "structure_is_from": "OQMD"}, {"formula": "Zr6Ir5Al7", "space_group": "P6_3/mcm", "share_of_atoms": 0.333, "formation_energy_eV_per_atom": -1.01, "structure_is_by_analogy": true}, {"formula": "Ni2HfAl", "space_group": "P6_3/mmc", "share_of_atoms": 0.074, "formation_energy_eV_per_atom": -0.653, "structure_is_from": "Alexandria"}, {"formula": "HfNiAl", "space_group": "P-62m", "share_of_atoms": 0.056, "formation_energy_eV_per_atom": -0.674, "structure_is_from": "the Materials Project"}, {"formula": "HfIr", "space_group": "Cmcm", "share_of_atoms": 0.037, "formation_energy_eV_per_atom": -1.053, "structure_is_by_analogy": true}], "energy_above_that_mixture_meV_per_atom": 9}, "structure": {"cell": {"a": 3.431, "b": 12.307, "c": 7.077}, "sites": [["Hf", "4d", 0, 0.2015, 0], ["Zr", "2a", 0, 0, 0.3947], ["Ni", "2a", 0, 0, 0.8001], ["Ir", "4e", 0.5, 0.1679, 0.298], ["Al", "2b", 0.5, 0, 0.0455], ["Al", "4e", 0.5, 0.1238, 0.6759]], "relaxed_in": "r²SCAN", "before_relaxation": {"source": "a calculated one from the Open Quantum Materials Database", "space_group": "Amm2", "cell": {"a": 3.453, "b": 12.347, "c": 7.102}, "sites": [["Hf", "4d", 0, 0.2017, 0], ["Zr", "2a", 0, 0, 0.3948], ["Ni", "2a", 0, 0, 0.8009], ["Ir", "4e", 0.5, 0.1687, 0.2976], ["Al", "2b", 0.5, 0, 0.0476], ["Al", "4e", 0.5, 0.124, 0.6752]]}}, "notes_on_the_results": {"notes": ["No lower state came from starting with parallel or opposed spins."]}, "run_times": {"relaxation_and_ground_state": ["The learned potential PET-OMat, first guess at the structure, which DFT may not use (9 atoms): 9 s on 4 vCPUs (AMD EPYC).", "r²SCAN single point, 9 runs (9 atoms): from 15 s (210 k-points, light settings) to 41 s (210 k-points, spin-polarised, light settings) on 4 vCPUs (AMD EPYC), summing to 4.0 min.", "r²SCAN single point, 4 runs (18 atoms, spin-polarised, light settings): from 20 s (5×5×5 k-mesh) to 25 s (112 k-points) on 16 vCPUs (AMD EPYC), summing to 86 s.", "r²SCAN relaxation, 2 runs (9 atoms): 22 s (256 k-points, 9 steps) and 25 s (600 k-points, 5 steps) on 16 vCPUs (AMD EPYC).", "r²SCAN single point with band energies (9 atoms, 288 k-points, bands at 228 k-points): 13 s on 16 vCPUs (AMD EPYC).", "r²SCAN single point with density of states (9 atoms, 144 k-points, 1,152-point k-mesh for the density of states): 15 s on 16 vCPUs (AMD EPYC).", "r²SCAN+SOC single point with density of states (9 atoms, 144 k-points, 1,152-point k-mesh for the density of states): 36 s on 16 vCPUs (AMD EPYC).", "Together these used 69 vCPU-minutes."]}}